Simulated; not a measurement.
{"formula": "Ca3Pd2Ga9", "space_group": "Immm", "property": "plasma frequency and Fermi velocity", "method": {"name": "r²SCAN", "program": "The DFT code and BoltzTraP2 26.3.1", "known_error": "In our tests on 28 metals, its plasma frequencies missed the measured ones by 13% in the median and were mostly too high, most of all in the magnets Fe and FeSn, at 1.7 and 2.6 times the measured."}, "notes": ["BoltzTraP2 interpolated the bands from 1031 irreducible k-points. The sums over the Fermi surface are at 300 K, without spin–orbit coupling. The plasma frequency is Drude's, unscreened. All electrons are taken to have one mean free path λ, which isn't calculated. Correlations that make electrons heavier are left out."], "values": {"plasma_frequency_eV": 3.85, "rms_fermi_velocity_1e5_m_per_s": 6.31, "resistivity_times_mean_free_path_1e-16_ohm_m2": 21.8, "lowest_plasma_frequency_eV": 3.56, "highest_plasma_frequency_eV": 4.32, "resistivity_times_mean_free_path_along_best_axis_1e-16_ohm_m2": 18.0, "resistivity_times_mean_free_path_along_worst_axis_1e-16_ohm_m2": 25.1}, "structure": {"cell": {"a": 4.255, "b": 9.679, "c": 12.514}, "sites": [["Ca", "2a", 0, 0, 0], ["Ca", "4i", 0, 0, 0.301], ["Pd", "4h", 0, 0.1866, 0.5], ["Ga", "2d", 0.5, 0, 0.5], ["Ga", "8l", 0, 0.2807, 0.1354], ["Ga", "8l", 0, 0.3654, 0.3419]], "relaxed_in": "r²SCAN", "starting_structure": "a calculated one from the Open Quantum Materials Database"}, "ground_state": {"method": "r²SCAN", "program": "dft", "energy_above_hull_meV_per_atom": 2, "magnetic_order": "none"}, "notes_on_the_results": {"notes": ["The plasma frequency is 4.32 eV along a, 3.64 along b and 3.56 along c, with a root mean square of 3.85. On their own k-mesh, these sums have 0.26 states per eV and atom at the Fermi level.", "The resistivity times λ is 18.0 × 10⁻¹⁶ Ω m² along a, 23.6 along c and 25.1 along b, with a harmonic mean of 21.8."]}, "run_times": {"this_property": ["r²SCAN single point with band energies, 7 runs (14 atoms, 160 k-points): from 7 s (bands at 54 k-points) to 53 s (bands at 1,031 k-points) on 16 vCPUs (AMD EPYC), summing to 3.3 min.", "BoltzTraP2, band interpolation and Boltzmann transport, 4 runs (14 atoms, 6 bands): from 5 s (54 irreducible k-points) to 7 s (1,031 irreducible k-points) on 4 vCPUs (AMD EPYC), summing to 23 s.", "Together these used 54 vCPU-minutes."]}}